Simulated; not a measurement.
{"subject": "The resistance of narrow polycrystalline lines, built up from calculated scattering by phonons, walls and grain boundaries", "material": "Ir", "structure_type": "fcc", "space_group": "Fm-3m (225)", "assumed_line": "The line is assumed, and isn't taken from a real process. It fills a rectangular trench twice as deep as it's wide, at 295 K. Any liner covers both sides and the floor, and carries no current. The conductor is pure and fully ordered. Its grains are randomly oriented, each fills the whole section, and they meet on flat boundaries at right angles to the line. Unless stated, a grain is as long as the conductor is wide, and all four walls scatter every electron diffusely. What liner a conductor really needs isn't calculated.", "method": {"phonons": "Plane-wave PAW DFT, in r²SCAN, PBEsol, LAK (the meta-GGA of Lebeda, Aschebrock and Kümmel) and PBEsol+SOC (with spin–orbit coupling), of which the first is the main method. Each functional that has a value relaxed the perfect crystal at 0 K, without spin–orbit coupling, and the linearised Boltzmann equation was solved with its harmonic phonons and their couplings. That leaves out thermal expansion, anharmonicity, point defects, and scattering by other electrons or by spins. The program warns that its PAW datasets aren't fitted to LAK, but in five crystals ones made in the run, with relaxed cores, changed that bulk resistivity by under 0.3%.", "walls": "The section was then solved on the bulk's Fermi surface in the relaxation-time approximation, with each state's transport time from the nearest patch of that solution. Resistivities are averaged over 192 orientations, as for long grains in series. Surface states, confinement and changes of width along the line are left out, so a conductor under 5 nm wide gets no value.", "boundaries": "A boundary's specific resistance is from its Landauer transmission at 300 K in the same functional, less the perfect crystals' ballistic resistance, on a structure that r²SCAN relaxed at its own lattice from learned potentials' proposals. The mean is over clean, asymmetric, high-angle boundaries, drawn at random from those that fit a small cell. So it has no twin, low-angle boundary or impurity, unlike a real line's. The search may have missed a boundary's lowest form. All methods share a conductor's boundaries, so their agreement leaves out that sample's error.", "sum": "That mean, divided by the grains' length, is added to the single crystals' resistivity, by Matthiessen's rule. The resistance is that sum divided by the conductor's area inside any liner. Nothing is fitted to a measurement. In a test of that rule, free electrons with four metals' paths were traced through planes of the same transmission in a 12 nm trench. The lines came out about 3 to 13% over the sum if the planes passed all angles alike, most of all copper's, and 8 to 13% under it if they were smooth thin barriers, which reflect more at grazing angles.", "runs": "The table of runs leaves out the boundaries', the faces' and any other conductor's."}, "lab_checks": {"whole_lines": "No whole line was compared with a measurement. Its parts' methods were, on some conductors, and their errors carry over, not necessarily alike in each conductor.", "bulk": "This method passed its lab check on elemental metals. At room temperature the main method differed from the measured phonon-limited resistivities of 7 nonmagnetic cubic metals by 8% on average (6 too low), and gave no value for one hexagonal one. In the one magnet, whose scattering by spins it leaves out, it was 55% too low. It differed from less certain values for Ru by 13% on average (all too low).", "diffuse_walls": "This model passed its lab check on elemental metals' films. With diffuse faces the main method differed from 16 measured rises in resistivity of thin single-crystal films, of 6 elemental metals and nearly all from one laboratory, by 39% on average (12 too low), where our limit for passing is 50%, and gave about half of the one magnet's. It differed from 12 less certain values by a factor of 1.5 on average. An earlier study of this model missed a stricter limit on more films. Lines are unchecked. No compound has a firm check.", "elements'_general_boundaries": "This method missed its lab check. As a share of what measured polycrystals show for each boundary crossed, which is itself uncertain by up to twofold, the median resistance of three to five clean general boundaries was about 110% in Al, 30% in Cu and 30% in Ni. Against less certain measurements it was about 110% in Ag, 50% in Au and 90% in Mo. In Zn the search gave too few boundaries to compare. Earlier studies by this method missed too, as real boundaries in bulk metals resisted more than the calculated ones.", "elements'_coincidence_boundaries": "This method missed its lab check. As a share of what measured polycrystals show for each boundary crossed, which is itself uncertain by up to twofold, the median resistance of clean coincidence boundaries was about 90% in Al, 20% in Cu and 20% in Ni. Against less certain measurements it was about 50% in Au and 80% in Mo. Aluminium's coherent twin resisted 9 times as much as in its one measurement, in each of two programs. Earlier studies by this method missed too, as real boundaries in bulk metals resisted more than the calculated ones."}, "our_tests": "In r²SCAN, this crystal's films and square lines of 5 to 20 nm on the Cartesian axes differ by up to 0.8% between the relaxation-time approximation and a fuller solution.", "doubts": ["Some of these results are doubtful; see the notes after them."], "calculated_inputs": {"r²SCAN": {"bulk_resistivity_averaged_over_directions_uOhm_cm": 4.66, "bulk's_current_weighted_mean_free_path_nm": 8.63, "boundaries_calculated": 24, "their_mean_specific_resistance_fOhm_m2": 0.611, "its_standard_error_percent": 2.0, "their_least_and_most_fOhm_m2": [0.484, 0.702]}, "PBEsol": {"bulk_resistivity_averaged_over_directions_uOhm_cm": 4.25, "bulk's_current_weighted_mean_free_path_nm": 9.3, "boundaries_calculated": 24, "their_mean_specific_resistance_fOhm_m2": 0.596, "its_standard_error_percent": 2.0, "their_least_and_most_fOhm_m2": [0.475, 0.685]}, "LAK": {"bulk_resistivity_averaged_over_directions_uOhm_cm": 6.31, "bulk's_current_weighted_mean_free_path_nm": 6.58, "boundaries_calculated": 24, "their_mean_specific_resistance_fOhm_m2": 0.642, "its_standard_error_percent": 2.1, "their_least_and_most_fOhm_m2": [0.508, 0.741]}, "PBEsol+SOC": {"bulk_resistivity_averaged_over_directions_uOhm_cm": 4.92, "bulk's_current_weighted_mean_free_path_nm": 8.44, "boundaries_calculated": 24, "their_mean_specific_resistance_fOhm_m2": 0.632, "its_standard_error_percent": 1.8, "their_least_and_most_fOhm_m2": [0.517, 0.715]}}, "trench_widths_nm": [6, 8, 10, 12, 15, 20, 30, 50], "resistivity_with_no_liner_in_r²SCAN_by_width_uOhm_cm": {"phonons": 4.66, "walls": [4.47, 3.32, 2.63, 2.16, 1.7, 1.25, 0.809, 0.47], "boundaries": [10.2, 7.63, 6.11, 5.09, 4.07, 3.05, 2.04, 1.22], "whole": [19.3, 15.6, 13.4, 11.9, 10.4, 8.96, 7.5, 6.35]}, "resistance_by_width_Ohm_per_um": {"with no liner": {"r²SCAN": [2680, 1220, 669, 414, 232, 112, 41.7, 12.7], "PBEsol": [2580, 1170, 640, 394, 220, 106, 39.1, 11.8], "LAK": [3000, 1380, 770, 481, 274, 135, 51.5, 16.2], "PBEsol+SOC": [2790, 1270, 697, 431, 242, 117, 43.6, 13.3]}, "with a 0.5 nm liner": {"r²SCAN": [3830, 1570, 815, 485, 262, 122, 44.0, 13.1], "PBEsol": [3690, 1510, 780, 463, 249, 116, 41.3, 12.2], "LAK": [4250, 1770, 932, 561, 308, 147, 54.3, 16.6], "PBEsol+SOC": [3980, 1640, 848, 505, 273, 128, 46.1, 13.7]}, "with a 1 nm liner": {"r²SCAN": [null, 2110, 1020, 577, 299, 134, 46.6, 13.5], "PBEsol": [null, 2030, 974, 552, 285, 127, 43.8, 12.6], "LAK": [null, 2360, 1150, 664, 350, 160, 57.3, 17.1], "PBEsol+SOC": [null, 2190, 1060, 601, 312, 140, 48.7, 14.2]}, "with a 2 nm liner": {"r²SCAN": [null, null, 1740, 869, 403, 164, 52.5, 14.4], "PBEsol": [null, null, 1670, 834, 385, 156, 49.4, 13.4], "LAK": [null, null, 1950, 989, 467, 195, 64.4, 18.2], "PBEsol+SOC": [null, null, 1810, 904, 420, 171, 54.9, 15.1]}}, "in_a_12_nm_trench_with_a_1_nm_liner": {"resistance_by_the_grains'_length_Ohm_per_um": {"a third of the conductor's width": {"r²SCAN": 1110, "PBEsol": 1070, "LAK": 1220, "PBEsol+SOC": 1150}, "the conductor's width": {"r²SCAN": 577, "PBEsol": 552, "LAK": 664, "PBEsol+SOC": 601}, "three times the conductor's width": {"r²SCAN": 400, "PBEsol": 379, "LAK": 478, "PBEsol+SOC": 418}, "endless": {"r²SCAN": 312, "PBEsol": 293, "LAK": 385, "PBEsol+SOC": 326}}, "range_across_methods_at_the_usual_length_as_percent_of_their_mean": 19.0}, "in_a_12_nm_trench_with_calculated_walls": {"method": "DFT gave the Bloch states' reflections at one face under a thin layer, which a learned potential quenched and DFT relaxed, and from those the share of their drift that a thick film loses there (1 for a diffuse face). One minus that is taken as Fuchs' specularity on all four walls of every grain, whatever their orientations, and a loss over 1 is extrapolated. That is only a rough guide, above all where the conductor is narrower than its mean free path.", "lab_check": "This method missed its lab check. The main method differed from 14 measured rises in resistivity of thin single-crystal films, of 6 elemental metals, by a factor of 1.8 on average (all too low), with a guessed roughness or cover and the other face diffuse. In the one magnet it was over fourfold too low. It differed from 12 measured effects of covering or roughening a face by a factor of 2.0 on average, and on differences between one metal's covers did hardly better than predicting none. Nearly all of those measurements are from one laboratory. No compound has a firm check. Earlier calculations of scattering at faces missed too.", "walls": [{"face": "Ir(111), under a thin quenched layer of SiO2", "trench_has": "no liner", "r²SCAN": {"drift_lost": 0.84, "in_each_sample": [0.83, 0.85], "whole_line's_resistance_against_that_with_diffuse_walls_percent": -3}, "PBEsol": {"drift_lost": 0.83, "in_each_sample": [0.83, 0.84], "whole_line's_resistance_against_that_with_diffuse_walls_percent": -4}, "LAK": {"drift_lost": 0.85, "in_each_sample": [0.83, 0.86], "whole_line's_resistance_against_that_with_diffuse_walls_percent": -3}, "PBEsol+SOC": {"drift_lost": 0.82, "in_each_sample": [0.8, 0.83], "whole_line's_resistance_against_that_with_diffuse_walls_percent": -4}}, {"face": "Ir(111), under a thin quenched layer of TiN", "trench_has": "a 1 nm liner", "note": "That face's own record has a doubt.", "r²SCAN": {"drift_lost": 0.69, "in_each_sample": [0.66, 0.71], "whole_line's_resistance_against_that_with_diffuse_walls_percent": -7}, "PBEsol": {"drift_lost": 0.7, "in_each_sample": [0.69, 0.72], "whole_line's_resistance_against_that_with_diffuse_walls_percent": -7}, "LAK": {"drift_lost": 0.68, "in_each_sample": [0.65, 0.71], "whole_line's_resistance_against_that_with_diffuse_walls_percent": -6}, "PBEsol+SOC": {"drift_lost": 0.7, "in_each_sample": [0.67, 0.72], "whole_line's_resistance_against_that_with_diffuse_walls_percent": -6}}, {"face": "Ir(111), under a thin quenched layer of TaN", "trench_has": "a 1 nm liner", "note": "That face's own record has a doubt.", "r²SCAN": {"drift_lost": 0.75, "in_each_sample": [0.8, 0.7], "whole_line's_resistance_against_that_with_diffuse_walls_percent": -5}, "PBEsol": {"drift_lost": 0.76, "in_each_sample": [0.82, 0.71], "whole_line's_resistance_against_that_with_diffuse_walls_percent": -5}, "LAK": {"drift_lost": 0.74, "in_each_sample": [0.8, 0.69], "whole_line's_resistance_against_that_with_diffuse_walls_percent": -5}, "PBEsol+SOC": {"drift_lost": 0.76, "in_each_sample": [0.81, 0.71], "whole_line's_resistance_against_that_with_diffuse_walls_percent": -5}}]}, "against_copper": {"about": "Copper's line is calculated likewise, in the same trench and functional, from 24 boundaries. PBEsol+SOC is set against its PBEsol. Where a ratio stays near 1, a small error moves the widths a long way. Copper's calculated boundaries resist several times less than measured polycrystals imply, and some other metals' came nearer, so a comparison may well favour copper. An equal error in two conductors wouldn't cancel.", "with no liner, against copper with a 2 nm liner, in trenches of 9 to 50 nm": {"resistance_over_copper's_in_r²SCAN_by_width": [null, null, 0.62, 0.78, 0.971, 1.21, 1.52, 1.88], "trench_widths_at_which_it_resists_less_nm": {"r²SCAN": "9 to 15.5", "PBEsol": "9 to 16.3", "LAK": "9 to 13.7", "PBEsol+SOC": "9 to 14.6"}, "those_in_r²SCAN_if_boundaries_resisted_three_times_as_much": {"in both": "9 to 12.5", "in copper alone": "9 to 24.9"}}, "with a 0.5 nm liner, against copper with a 2 nm liner, in trenches of 9 to 50 nm": {"resistance_over_copper's_in_r²SCAN_by_width": [null, null, 0.754, 0.914, 1.1, 1.32, 1.61, 1.94], "trench_widths_at_which_it_resists_less_nm": {"r²SCAN": "9 to 13.3", "PBEsol": "9 to 13.9", "LAK": "9 to 11.9", "PBEsol+SOC": "9 to 12.5"}, "those_in_r²SCAN_if_boundaries_resisted_three_times_as_much": {"in both": "9 to 10.4", "in copper alone": "9 to 22.3"}}, "with a 1 nm liner, against copper with a 2 nm liner, in trenches of 9 to 50 nm": {"resistance_over_copper's_in_r²SCAN_by_width": [null, null, 0.94, 1.09, 1.25, 1.45, 1.7, 2.0], "trench_widths_at_which_it_resists_less_nm": {"r²SCAN": "9 to 10.7", "PBEsol": "9 to 11.1", "LAK": "9 to 9.7", "PBEsol+SOC": "9 to 10.1"}, "those_in_r²SCAN_if_boundaries_resisted_three_times_as_much": {"in both": "none", "in copper alone": "9 to 19.3"}}, "with no liner, against copper with a 1 nm liner, in trenches of 7 to 50 nm": {"resistance_over_copper's_in_r²SCAN_by_width": [null, 0.908, 1.06, 1.18, 1.32, 1.49, 1.73, 2.02], "trench_widths_at_which_it_resists_less_nm": {"r²SCAN": "7 to 9.1", "PBEsol": "7 to 9.6", "LAK": "7 to 8.1", "PBEsol+SOC": "7 to 8.5"}, "those_in_r²SCAN_if_boundaries_resisted_three_times_as_much": {"in both": "none", "in copper alone": "7 to 17.6"}}, "with a 1 nm liner, against copper with a 1 nm liner, in trenches of 7 to 50 nm": {"resistance_over_copper's_in_r²SCAN_by_width": [null, 1.57, 1.61, 1.64, 1.7, 1.79, 1.93, 2.15], "trench_widths_at_which_it_resists_less_nm": {"r²SCAN": "none", "PBEsol": "none", "LAK": "none", "PBEsol+SOC": "none"}, "those_in_r²SCAN_if_boundaries_resisted_three_times_as_much": {"in both": "none", "in copper alone": "none"}}}, "conventional_cell_by_method": {"r²SCAN": {"a_A": 3.845}, "PBEsol": {"a_A": 3.8303}, "LAK": {"a_A": 3.8741}}, "primitive_cell_in_r²SCAN": {"vectors_A": [[0.0, 1.9225, 1.9225], [1.9225, 0.0, 1.9225], [1.9225, 1.9225, 0.0]], "fractional_sites": [["Ir", 0.0, 0.0, 0.0]]}, "notes_on_the_results": {"doubts": ["The bulk's resistivity in LAK differs from r²SCAN's by +36%, and its volume by +2.3%."]}, "run_times": ["r²SCAN relaxation of the crystal, with a search for lower electronic states, in the DFT code (1 atoms): 20 s on 16 vCPUs (AMD EPYC).", "PBEsol relaxation of the crystal, with a search for lower electronic states, in the DFT code (1 atoms): 9 s on 32 vCPUs (AMD EPYC).", "LAK relaxation of the crystal, with a search for lower electronic states, in the DFT code (1 atoms): 24 s on 32 vCPUs (AMD EPYC).", "r²SCAN phonons and phonon-limited resistivity, in the DFT code (1 atoms): 113 s on 32 vCPUs (AMD EPYC).", "PBEsol phonons and phonon-limited resistivity, in the DFT code (1 atoms): 85 s on 32 vCPUs (AMD EPYC).", "LAK phonons and phonon-limited resistivity, in the DFT code (1 atoms): 120 s on 32 vCPUs (AMD EPYC).", "PBEsol with spin–orbit coupling phonons and phonon-limited resistivity, in the DFT code (1 atoms): 169 s on 32 vCPUs (AMD EPYC)."]}